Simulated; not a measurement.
{"formula": "Ti2FeAu", "space_group": "P4/mmm", "property": "electric field gradients and quadrupole couplings", "method": {"name": "r²SCAN", "program": "dft", "known_error": "These runs use the DFT code's usual PAW data, as the ground state did."}, "notes": ["The gradients are for atoms at rest. Vzz is the tensor's principal value of largest size. A coupling is the size of eQVzz/h, for the isotope's tabulated quadrupole moment Q (Stone, IAEA, INDC(NDS)-0833, 2021).", "Spin–orbit coupling is left out, which can move the gradients at and beside Au. In our tests it moved some heavy elements' by next to nothing, and Bi's in Bi₂Se₃ by over half.", "The gradients are those of the magnetic state, whose order, uneven filling of the orbitals or slight distortion can give a site a gradient or an asymmetry that the structure's symmetry forbids. Where it makes a site's atoms differ, the largest is given. An NQR line leaves out the hyperfine field of that order, which would split it.", "The remaining notes are on the crystal's structure and ground state.", "r²SCAN puts the magnetic metals Cr, Fe and Co too low in energy beside many of their compounds, so one that has been made can seem unstable, most of all where that element is among its competing phases.", "r²SCAN can give a metal moments that are too large, or that the real one lacks, and can choose the wrong order."], "caution": "Some of these results are doubtful; see the notes after them.", "values": {"sites": {"Ti": {"Vzz_1e21_V_per_m2": 0.48, "asymmetry": 0.0, "isotope": "49Ti", "quadrupole_coupling_size_MHz": 2.89, "highest_NQR_line_MHz": 0.619}, "Fe": {"Vzz_1e21_V_per_m2": 1.98, "asymmetry": 0.0}, "Au": {"Vzz_1e21_V_per_m2": -15.7, "asymmetry": 0.0, "Vzz_axis": "along c", "isotope": "197Au", "quadrupole_coupling_size_MHz": 208, "highest_NQR_line_MHz": 104}}}, "structure": {"cell": {"a": 3.074, "c": 6.486}, "sites": [["Ti", "2g", 0, 0, 0.2202], ["Fe", "1c", 0.5, 0.5, 0], ["Au", "1d", 0.5, 0.5, 0.5]], "relaxed_in": "r²SCAN", "starting_structure": "a calculated one from the Alexandria database"}, "ground_state": {"method": "r²SCAN", "program": "dft", "energy_above_hull_meV_per_atom": 33, "magnetic_order": "antiferromagnetic"}, "notes_on_the_results": {"notes": ["By Löwdin's projections in the DFT code, Au's d orbitals hold 9.57 electrons, and dxy + dx²−y² − (dxz + dyz)/2 − dz² is +0.02, with z along the axis of Vzz. These counts move charge from anions to cations, so they compare only between sites with like neighbours, and to about 0.03 electron. A positive imbalance makes Vzz more positive, but uneven p orbitals, which aren't counted, often outweigh it.", "The gradient at Au is less sure than the known error says. Those of linear gold(I) were 11 to 38% too small, and those of square-planar gold(III) up to 1.9 mm/s off, most of all where the measured one is near zero.", "At Ti and Fe, a coarser mesh of k-points may change the gradient by up to a quarter, or by 0.04 × 10²¹ V/m² where it is small.", "The remaining notes are on the crystal's structure and ground state.", "Against the structure on which the magnetic orders were first compared, the lowest one's relaxation strains the crystal by up to 2.0%."]}, "run_times": {"this_property": ["r²SCAN single point with electric field gradients (8 atoms, 3,200 k-points, spin-polarised): 2.1 min on 16 vCPUs (Intel Xeon).", "r²SCAN single point with electric field gradients on a coarser k-mesh as a check (8 atoms, 1,536 k-points, spin-polarised): 96 s on 4 vCPUs (Intel Xeon).", "r²SCAN single point (8 atoms, 1,734 k-points, spin-polarised): 32 s on 16 vCPUs (AMD EPYC).", "Together these used 48 vCPU-minutes."]}}